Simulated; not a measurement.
{"formula": "Zr2PdPtAl2", "space_group": "P-6m2", "property": "electric field gradients and quadrupole couplings", "method": {"name": "r²SCAN", "program": "our DFT code", "known_error": "These runs use's own PAW data, which differ from the ground state's."}, "notes": ["The gradients are for atoms at rest. Vzz is the tensor's principal value of largest size. A coupling is the size of eQVzz/h, for the isotope's tabulated quadrupole moment Q (Stone, IAEA, INDC(NDS)-0833, 2021). A site's number counts its element's sites in the structure's order.", "Spin–orbit coupling is left out, which can move the gradients at and beside Pt. In our tests it moved some heavy elements' by next to nothing, and Bi's in Bi₂Se₃ by over half.", "We haven't compared a gradient at Pt with measurement, so the known error doesn't cover it."], "caution": "Some of these results are doubtful; see the notes after them.", "structure": {"cell": {"a": 4.538, "c": 5.784}, "sites": [["Zr", "2g", 0, 0, 0.2513], ["Pd", "1c", "1/3", "2/3", 0], ["Pt", "1f", "2/3", "1/3", 0.5], ["Al", "1d", "1/3", "2/3", 0.5], ["Al", "1e", "2/3", "1/3", 0]], "relaxed_in": "r²SCAN", "starting_structure": "a calculated one from the Open Quantum Materials Database"}, "values": {"sites": {"Zr": {"Vzz_1e21_V_per_m2": null}, "Pd": {"Vzz_1e21_V_per_m2": 8.22, "asymmetry": 0.0, "isotope": "105Pd", "quadrupole_coupling_size_MHz": 131, "highest_NQR_line_MHz": 39.3}, "Pt": {"Vzz_1e21_V_per_m2": 22.7, "asymmetry": 0.0, "Vzz_axis": "along c (towards a neighbouring Al)"}, "Al1": {"Vzz_1e21_V_per_m2": 3.36, "asymmetry": 0.0, "isotope": "27Al", "quadrupole_coupling_size_MHz": 11.9, "highest_NQR_line_MHz": 3.57}, "Al2": {"Vzz_1e21_V_per_m2": 3.12, "asymmetry": 0.0, "isotope": "27Al", "quadrupole_coupling_size_MHz": 11.0, "highest_NQR_line_MHz": 3.31}}}, "ground_state": {"method": "r²SCAN", "program": "our DFT code", "energy_above_hull_meV_per_atom": 89, "magnetic_order": "none", "kind_of_order_is_decided_in_this_method": false}, "notes_on_the_results": {"notes": ["In 10²¹ V/m², Vzz comes out as +0.13 (asymmetry 0.00) at Zr. That isn't given as a value, since it changes much with the k-points.", "By Löwdin's projections in our DFT code, Pt's d orbitals hold 8.93 electrons, and dxy + dx²−y² − (dxz + dyz)/2 − dz² is −0.05, with z along the axis of Vzz. These counts move charge from anions to cations, so they compare only between sites with like neighbours, and to about 0.03 electron. A positive imbalance makes Vzz more positive, but uneven p orbitals, which aren't counted, often outweigh it.", "The gradient at Pd and Pt is what is left of large parts that cancel. In our repeats of gradients over 0.3 × 10²¹ V/m² that passed our other checks, our DFT code's and VASP's sizes differed by over a quarter at 3 of 36 sites of Pd.", "At Pd, Al1 and Al2, a coarser mesh of k-points may change the gradient by up to a quarter, or by 0.04 × 10²¹ V/m² where it is small."]}, "run_times": {"this_property": ["Our DFT code, r²SCAN single point with electric field gradients (6 atoms, 4,536 k-points): 42 s on 4 vCPUs (Intel Xeon).", "Our DFT code, r²SCAN single point with electric field gradients on a coarser k-mesh as a check (6 atoms, 2,156 k-points): 25 s on 4 vCPUs (Intel Xeon).", "Our DFT code, r²SCAN single point (6 atoms, 1,089 k-points): 15 s on 4 vCPUs (AMD EPYC).", "Together these used 5.5 vCPU-minutes."]}}